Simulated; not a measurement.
{"formula": "C7H15BF3N3O3S", "space_group": "P-1", "property": "refractive index and optical absorption", "method": {"name": "r²SCAN+rVV10 by independent particles, moved to HSE06's gap, without excitons, local fields, phonons or spin–orbit coupling", "program": "dft", "known_error": "In our tests on three crystals of molecules or rare-gas atoms the refractive index was 6 to 9% too high, partly because their relaxed cells are denser than the measured ones."}, "notes": ["Local fields, which are strong in a molecule or a molecular ion, would lower the index most along its bonds, and can halve the birefringence, though they hardly changed a carbonate's.", "The onsets rest on HSE06's gap, which is too narrow in such crystals, and leave out excitons, which lower a real edge and so take back much of that error, or reverse it. In our two tests, that gap lay 0.3 and 0.4 eV above the measured edge of absorption.", "Coordinates of k are in the reciprocal axes of the conventional cell.", "The remaining notes are on the crystal's structure and ground state.", "In a crystal of molecules, the gap in r²SCAN+rVV10 was typically 35 to 45% narrower than by G₀W₀ in our tests."], "caution": "The crystal's structure or ground state is in some doubt; see the notes after the results.", "structure": {"cell": {"a": 8.462, "b": 9.229, "c": 9.811, "alpha": 114.37, "beta": 91.19, "gamma": 117.34}, "sites": [["C", "2i", -0.0339, 0.1312, 0.2096], ["C", "2i", 0.1743, 0.9565, 0.5925], ["C", "2i", 0.2378, 0.6428, 0.2225], ["C", "2i", 0.3294, 0.1445, 0.8371], ["C", "2i", 0.3046, 0.5477, 0.6037], ["C", "2i", 0.332, 0.1001, 0.5983], ["C", "2i", 0.3958, 0.6108, 0.1846], ["H", "2i", 0.0583, 0.8704, 0.2839], ["H", "2i", 0.0825, 0.9211, 0.9137], ["H", "2i", 0.0281, 0.2331, 0.9452], ["H", "2i", -0.0098, 0.2711, 0.2723], ["H", "2i", 0.061, 0.8389, 0.4954], ["H", "2i", 0.1055, 0.4037, 0.85], ["H", "2i", 0.0916, 0.1298, 0.2329], ["H", "2i", 0.1152, 0.51, 0.193], ["H", "2i", 0.1785, 0.6418, 0.0191], ["H", "2i", 0.2683, 0.7354, 0.3458], ["H", "2i", 0.3045, 0.8506, 0.1648], ["H", "2i", 0.3681, 0.2017, 0.9615], ["H", "2i", 0.3833, 0.1292, 0.5074], ["H", "2i", 0.3734, 0.5396, 0.0591], ["H", "2i", 0.4032, 0.5237, 0.2298], ["B", "2i", 0.0157, 0.7402, 0.1572], ["O", "2i", 0.3465, 0.7814, 0.8861], ["O", "2i", 0.385, 0.2388, 0.1828], ["O", "2i", 0.504, 0.097, 0.2852], ["N", "2i", 0.1765, 0.9869, 0.742], ["N", "2i", 0.1936, 0.7214, 0.1336], ["N", "2i", 0.4261, 0.2165, 0.7526], ["S", "2i", 0.4581, 0.7746, 0.7763], ["F", "2i", 0.133, 0.5164, 0.578], ["F", "2i", 0.2963, 0.4081, 0.6207], ["F", "2i", 0.3626, 0.542, 0.4763]], "relaxed_in": "r²SCAN+rVV10", "starting_structure": "a measured one from the Crystallography Open Database"}, "values": {"refractive_index_at_long_wavelengths": 1.59, "electronic_permittivity": 2.51, "refractive_index_at_589_nm": 1.6, "refractive_index_at_589_nm_by_polarisation": {"at 31° from b": 1.53, "at 36° from c": 1.62, "at 55° from c": 1.65}, "birefringence_at_long_wavelengths": 0.112, "birefringence_at_589_nm": 0.121, "abbe_number": 52, "onset_of_direct_absorption_at_1_per_μm_eV": 6.16, "onset_above_band_gap_eV": 0.01, "onset_of_direct_absorption_at_10_per_μm_eV": 6.17, "direct_absorption_at_589_nm_per_μm": 0, "efficiency_of_an_ideal_solar_cell_0.5_μm_thick_by_direct_absorption_percent": 0.0}, "ground_state": {"method": "r²SCAN+rVV10", "program": "dft", "energy_above_hull_meV_per_atom": 362, "magnetic_order": "none"}, "notes_on_the_results": {"notes": ["Every transition is moved up by 0.97 eV, which makes the least direct gap 6.16 eV, as in HSE06. That is also its band gap, to within 0.02 eV.", "The transition across r²SCAN+rVV10's least direct gap, at the zone-boundary point k = (0, 0.5, −0.5), is weak: its Kane energy 2|p|²/m is 0.98 eV, as a mean over polarisations. The first transition at that point whose mean Kane energy is 1 eV or more lies 0.62 eV higher. But absorption is strong just above that gap, so the transition across the least direct gap doesn't describe the edge.", "Some polarisation reaches 1 per μm at 6.16 eV, and at 6.39 eV all of them do, a spread of 0.23 eV. The first polarisation lies nearly perpendicular to the ab plane and the last at 13° from b, 89° apart.", "Up to 13 eV, the mean ε₂, smoothed by 0.1 eV, has peaks of 1.4 at 6.4 eV, 1.6 at 7.4 eV, 2.2 at 10.3 eV and 2.2 at 11.4 eV.", "The remaining notes are on the crystal's structure and ground state.", "The crystal's relaxation moved far from the starting structure.", "Its volume ends 6% smaller than in the measured structure from which it began. The calculation leaves out thermal and zero-point expansion."]}, "run_times": {"this_property": ["HSE06 single point with band energies (66 atoms, 12 k-points, bands at 7 k-points): 54 s on 32 vCPUs (Intel Xeon).", "r²SCAN+rVV10 single point with independent-particle optics (66 atoms, 36 k-points, 257 bands, k·p interpolation between the k-points): 43 s on 16 vCPUs (AMD EPYC).", "r²SCAN+rVV10 single point with independent-particle optics (66 atoms, 36 k-points, 1 k-point for the optics, 104 empty bands): 26 s on 16 vCPUs (AMD EPYC).", "Together these used 47 vCPU-minutes."]}}